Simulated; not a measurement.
{"formula": "Ti4TaMn5", "space_group": "P4/mmm", "property": "plasma frequency and Fermi velocity", "method": {"name": "r²SCAN", "program": "The DFT code and BoltzTraP2 26.3.1", "known_error": "In our tests on 28 metals, its plasma frequencies missed the measured ones by 13% in the median and were mostly too high, most of all in the magnets Fe and FeSn, at 1.7 and 2.6 times the measured."}, "notes": ["BoltzTraP2 interpolated the bands from 366 irreducible k-points. The sums over the Fermi surface are at 300 K, without spin–orbit coupling. The plasma frequency is Drude's, unscreened. All electrons are taken to have one mean free path λ, which isn't calculated. Correlations that make electrons heavier are left out.", "These are the figures of the magnetic order that is given, and can change much with that order.", "The remaining notes are on the crystal's structure and ground state.", "r²SCAN can give a metal moments that are too large, or that the real one lacks, and can choose the wrong order."], "caution": "The crystal's structure or ground state is in some doubt; see the notes after the results.", "structure": {"cell": {"a": 3.026, "c": 15.196}, "sites": [["Ti", "2g", 0, 0, 0.1945], ["Ti", "2g", 0, 0, 0.4042], ["Ta", "1a", 0, 0, 0], ["Mn", "1d", 0.5, 0.5, 0.5], ["Mn", "2h", 0.5, 0.5, 0.1002], ["Mn", "2h", 0.5, 0.5, 0.2998]], "relaxed_in": "r²SCAN", "starting_structure": "a calculated one from the Alexandria database"}, "values": {"plasma_frequency_eV": 4.06, "rms_fermi_velocity_1e5_m_per_s": 3.52, "resistivity_times_mean_free_path_1e-16_ohm_m2": 11.3, "lowest_plasma_frequency_eV": 2.81, "highest_plasma_frequency_eV": 4.56, "resistivity_times_mean_free_path_along_best_axis_1e-16_ohm_m2": 8.77, "resistivity_times_mean_free_path_along_worst_axis_1e-16_ohm_m2": 27.2, "spin_polarisation_of_current_percent": -39}, "ground_state": {"method": "r²SCAN", "program": "dft", "energy_above_hull_meV_per_atom": 3, "magnetic_order": "ferrimagnetic", "kind_of_order_is_decided_in_this_method": false}, "notes_on_the_results": {"notes": ["The plasma frequency is 4.56 eV in the ab plane and 2.81 along c, with a root mean square of 4.06.", "The resistivity times λ is 8.77 × 10⁻¹⁶ Ω m² in the ab plane and 27.2 along c, with a harmonic mean of 11.3.", "The mean plasma frequency is 2.25 eV for the majority spin and 3.39 eV for the minority spin, which add in squares. In these sums the two spins have 0.11 and 0.60 states per eV and atom, with root-mean-square velocities of 4.92 and 3.19 × 10⁵ m/s. With one relaxation time, the current's spin polarisation is 39%, in favour of the minority spin.", "The remaining notes are on the crystal's structure and ground state.", "The magnetic order is undecided, since the lowest states are too close to rank with confidence."]}, "run_times": {"this_property": ["r²SCAN single point with band energies, 5 runs (10 atoms, 1,024 k-points, spin-polarised): from 16 s (bands at 63 k-points) to 40 s (bands at 320 k-points) on 16 vCPUs (AMD EPYC), summing to 2.5 min.", "BoltzTraP2, band interpolation and Boltzmann transport, 3 runs (10 atoms, 22 bands): from 8 s (63 irreducible k-points) to 11 s (366 irreducible k-points) on 4 vCPUs (AMD EPYC), summing to 29 s.", "Together these used 42 vCPU-minutes."]}}